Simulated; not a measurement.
{"formula": "C22H10F6", "space_group": "P2_1/c", "property": "refractive index and optical absorption", "method": {"name": "r²SCAN+rVV10 by independent particles, moved to HSE06's gap, without excitons, local fields, phonons or spin–orbit coupling", "program": "dft", "known_error": "In our tests on three crystals of molecules or rare-gas atoms the refractive index was 6 to 9% too high, partly because their relaxed cells are denser than the measured ones."}, "notes": ["Local fields, which are strong in a molecule or a molecular ion, would lower the index most along its bonds, and can halve the birefringence.", "The onsets rest on HSE06's gap, which is too narrow in such crystals, and leave out excitons, which lower a real edge and so take back much of that error, or reverse it. In our two tests, that gap lay 0.3 and 0.4 eV above the measured edge of absorption.", "The remaining notes are on the crystal's structure and ground state.", "In a crystal of molecules, the gap in r²SCAN+rVV10 was typically 35 to 45% narrower than by G₀W₀ in our tests."], "structure": {"cell": {"a": 6.7, "b": 13.105, "c": 9.045, "beta": 105.82}, "sites": [["C", "4e", 0.0178, 0.1046, 0.0238], ["C", "4e", 0.0775, 0.5663, 0.6212], ["C", "4e", 0.0963, 0.0382, 0.145], ["C", "4e", 0.2408, 0.5437, 0.1126], ["C", "4e", 0.2813, 0.0558, 0.6652], ["C", "4e", 0.3002, 0.6258, 0.2117], ["C", "4e", 0.3828, 0.075, 0.8198], ["C", "4e", 0.4065, 0.6105, 0.3663], ["C", "4e", 0.4226, 0.1762, 0.8793], ["C", "4e", 0.448, 0.5089, 0.4217], ["C", "4e", 0.4751, 0.6932, 0.4708], ["H", "4e", 0.1608, 0.5574, -0.0068], ["H", "4e", 0.2326, 0.1196, 0.5873], ["H", "4e", 0.265, 0.7029, 0.1697], ["H", "4e", 0.3691, 0.2397, 0.8018], ["H", "4e", 0.4438, 0.7294, 0.928], ["F", "4e", 0.0323, 0.205, 0.047], ["F", "4e", 0.1502, 0.6301, 0.7382], ["F", "4e", 0.1905, 0.0748, 0.2837]], "relaxed_in": "r²SCAN+rVV10", "starting_structure": "a measured one from the Crystallography Open Database"}, "values": {"refractive_index_at_long_wavelengths": 1.9, "electronic_permittivity": 3.71, "refractive_index_at_589_nm": 2.03, "refractive_index_at_589_nm_by_polarisation": {"at 13° from a": 1.51, "along b": 2.1, "at 29° from c": 2.5}, "birefringence_at_long_wavelengths": 0.737, "birefringence_at_589_nm": 0.99, "abbe_number": 7.2, "onset_of_direct_absorption_at_1_per_μm_eV": 3.11, "onset_above_band_gap_eV": 0.0, "onset_of_direct_absorption_at_10_per_μm_eV": 3.17, "direct_absorption_at_589_nm_per_μm": 0, "efficiency_of_an_ideal_solar_cell_0.5_μm_thick_by_direct_absorption_percent": 2.5}, "ground_state": {"method": "r²SCAN+rVV10", "program": "dft", "energy_above_hull_meV_per_atom": 274, "magnetic_order": "none"}, "notes_on_the_results": {"notes": ["Every transition is moved up by 0.55 eV, which makes the least direct gap 3.11 eV, as in HSE06. That is also its band gap.", "The transition across r²SCAN+rVV10's least direct gap, at Γ, is allowed: its Kane energy 2|p|²/m is 1.91 eV, as a mean over polarisations.", "Some polarisation reaches 1 per μm at 3.11 eV, but from 3.52 to 3.81 eV none does, and only at 4.45 eV do they all. The first polarisation lies at 26° from c and the last perpendicular to the ab plane, 9° apart. In between, the strongest absorption falls back to 0.00 per μm, at 3.56 eV.", "Up to 10 eV, the mean ε₂, smoothed by 0.1 eV, has 5 peaks, of which the lowest in energy and the most prominent are 8.3 at 3.3 eV, 4.9 at 4.1 eV, 3.7 at 5.0 eV and 6.9 at 5.8 eV.", "The mean indices, the absorption, its onsets and the efficiency are from n and k averaged over the three principal polarisations, whose permittivities are the eigenvalues of the complex tensor. The electronic permittivity is the mean of those eigenvalues in the static limit, and so needn't be the mean index squared.", "Sunlight (AM1.5G) offers 1.3 mA/cm² above the band gap of 3.11 eV, of which a film 500 nm thick on a mirror, with no reflection at its front, absorbs 1.0. With only the radiative loss of a perfect absorber with that gap, a film's efficiency would be 2.5%.", "At photon energies where a polarisation has a negative ε₁ and an ε₂ under 0.05, it reflects light and hardly absorbs it, so its k counts as zero in the absorption, the onsets and the efficiency. That holds for a uniform film, and for these smeared lines, which have no far tails. Lines with tails could absorb much of that light, and so could a film of very fine grains, unless all three ε₁ are negative. Counting that k would raise the efficiency from 2.5 to 3.3%.", "The remaining notes are on the crystal's structure and ground state.", "Its volume ends 5% smaller than in the measured structure from which it began. The calculation leaves out thermal and zero-point expansion."]}, "run_times": {"this_property": ["HSE06 single point with band energies (76 atoms, 12 k-points, bands at 7 k-points): 52 s on 32 vCPUs (Intel Xeon).", "r²SCAN+rVV10 single point with independent-particle optics (76 atoms, 24 k-points, 324 bands, k·p interpolation between the k-points): 65 s on 16 vCPUs (Intel Xeon).", "r²SCAN+rVV10 single point with independent-particle optics (76 atoms, 24 k-points, 1 k-point for the optics, 107 empty bands): 85 s on 16 vCPUs (Intel Xeon).", "Together these used 68 vCPU-minutes."]}}